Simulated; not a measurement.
{"formula": "SnGe2O6", "space_group": "C2/c", "property": "relaxed structure and formation energy", "method": {"name": "r²SCAN", "program": "dft", "known_error": "On oxides and halides in our tests, it missed measured formation enthalpies by 0.07 eV per atom and volumes by 1% on average. Its competing phases and elements may have used any of our builds. Put on one zero, their energies agreed within 0.13 meV per atom in nine of ten, but about one magnetic run in fifty ended in another state."}, "notes": ["The values with spin–orbit coupling rest on a further run, with no atom moved. All the others leave it out.", "The hull is built from a list of measured and predicted phases of these elements, in the same method. Most of those were relaxed by a learned potential and then loosely by DFT, which in a few left the potential's cell as it was.", "A label such as O1 counts that element's sites, in the structure's order.", "The formation energy is relative to grey Sn, diamond Ge and O₂ molecules.", "The gap in r²SCAN is typically 20 to 30% too narrow, by our tests."], "values": {"formation_energy_eV_per_atom": -1.757, "energy_above_hull_meV_per_atom": 78, "cohesive_energy_eV_per_atom": 4.88, "band_gap_eV": 3.06, "gap_is_direct": false, "least_direct_gap_eV": 3.16, "density_g_per_cm3": 5.0, "volume_Å3_per_atom": 13.29, "magnetic_order": "none", "formation_energy_with_spin_orbit_eV_per_atom": -1.754, "band_gap_with_spin_orbit_eV": 3.06, "least_direct_gap_with_spin_orbit_eV": 3.16, "dimensions_of_bonding": 3, "is_polar": false, "nearest_neighbours_Å": {"Ge–O": 1.72, "Sn–O": 1.98}, "neighbours": {"Sn": "6 O (2 at 1.98, 2 at 2.10 and 2 at 2.13 Å) [SnO₆ octahedron, angles 75 to 109°]", "Ge": "4 O (1 at 1.72, 2 at 1.73 and 1 at 1.79 Å) [GeO₄ tetrahedron]", "O1": "1 Ge at 1.79 Å and 2 Sn at 2.10 and 2.13 Å", "O2": "2 Ge at 1.73 Å (137° apart)", "O3": "1 Ge at 1.72 Å and 1 Sn at 1.98 Å (Ge–O–Sn 137°)"}, "shortest_distances_of_other_pairs_Å": {"Ge–Ge": 3.22, "Sn–Sn": 3.35, "Sn–Ge": 3.39}, "lowest_mixture_of_other_formulas": [{"formula": "GeO2", "space_group": "P4_2/mnm", "share_of_atoms": 0.667, "formation_energy_eV_per_atom": -1.818, "structure_is_from": "the Materials Project"}, {"formula": "SnO2", "space_group": "P4_2/mnm", "share_of_atoms": 0.333, "formation_energy_eV_per_atom": -1.869, "structure_is_from": "the Materials Project"}], "energy_above_that_mixture_meV_per_atom": 78}, "structure": {"cell": {"a": 9.994, "b": 9.06, "c": 5.605, "beta": 109.53}, "sites": [["Sn", "4e", 0, 0.1014, 0.25], ["Ge", "8f", 0.1979, 0.4127, 0.2429], ["O", "8f", 0.1125, 0.07, 0.6367], ["O", "8f", 0.1306, 0.4908, 0.4617], ["O", "8f", 0.1507, 0.2291, 0.2036]], "relaxed_in": "r²SCAN", "before_relaxation": {"source": "a calculated one from the Materials Project", "space_group": "C2/c", "cell": {"a": 10.197, "b": 9.175, "c": 5.655, "beta": 107.75}, "sites": [["Sn", "4e", 0, 0.1046, 0.25], ["Ge", "8f", 0.2021, 0.4136, 0.2637], ["O", "8f", 0.1109, 0.0693, 0.6295], ["O", "8f", 0.1387, 0.4742, 0.5024], ["O", "8f", 0.1478, 0.234, 0.1963]]}}, "notes_on_the_results": {"notes": ["DFT reaches this structure both by itself and after a learned potential has taken the relaxation's first steps. No distortion of lower symmetry was looked for, except any that an order of spins or orbitals brings, so the crystal may be unstable against one.", "Through its 6 O, Sn shares edges with 2 Sn, and corners with 6 Ge. Through its 4 O, Ge shares corners with 3 Sn and 2 Ge (Ge–O–Ge 137°).", "Another structure of this formula, one from the Materials Project in space group P2_1/c, is level with the crystal, and has nearly the same volume.", "No moments survive from a start with parallel spins.", "The band gap is indirect, from the zone-boundary point k = (1, 0, 0) to Γ. The least direct gap lies at Γ. Here k is in the reciprocal axes of the conventional cell."]}, "run_times": {"relaxation_and_ground_state": ["The learned potential PET-MAD, first guess at the structure, which DFT may not use (18 atoms): 10 s on 4 vCPUs (AMD EPYC).", "r²SCAN single point, 4 runs (18 atoms): from 13 s (36 k-points, spin-polarised) to 32 s (168 k-points) on 4 vCPUs, summing to 74 s.", "r²SCAN relaxation, 2 runs (18 atoms): 10 s (30 k-points, 6 steps) and 32 s (36 k-points, 7 steps) on 4 vCPUs.", "r²SCAN single point with band energies, 2 runs (18 atoms, 36 k-points): 8 s (bands at 10 k-points) and 22 s (bands at 96 k-points) on 4 vCPUs (Intel Xeon).", "r²SCAN+SOC single point with band energies (18 atoms, 30 k-points, bands at 12 k-points): 14 s on 16 vCPUs (Intel Xeon Platinum 8488C).", "Together these used 14 vCPU-minutes."]}}